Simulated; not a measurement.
{"formula": "NaLiUS3", "space_group": "P2_1/m", "property": "band gap", "method": {"name": "HSE06, without phonons or spin–orbit coupling", "program": "dft", "known_error": "We have no test on such magnets, and in our tests on four magnetic dioxides of actinides HSE06 missed the measured gap by 0.3 eV on average."}, "notes": ["Whether the gap is direct is judged in the zone of the magnetic cell, which is twice as large as the crystal's primitive cell and folds its bands.", "Spin–orbit coupling, which is left out, splits a partly filled f shell, and may change this gap markedly.", "The remaining notes are on the crystal's structure and ground state.", "A partly filled 5f shell has several states in r²SCAN, and a calculation can end in one that is up to 0.1 eV per atom above the lowest, with another gap and another ranking of the magnetic orders.", "The ground state's moments on uranium are the spins alone, without the orbital moments that spin–orbit coupling brings. The real moments on uranium, and their order, may be quite different, or they may vanish.", "r²SCAN puts the filled 5f levels of uranium too high and the empty ones too low, so the real gap may be much wider than r²SCAN's.", "r²SCAN can choose the wrong magnetic order, or give one to a crystal that really has none."], "caution": "The crystal's structure or ground state is in some doubt; see the notes after the results.", "structure": {"cell": {"a": 6.872, "b": 4.072, "c": 9.473, "beta": 92.76}, "sites": [["Na", "2e", 0.089, 0.25, 0.1782], ["Li", "2e", 0.7951, 0.25, 0.4759], ["U", "2e", 0.4051, 0.25, 0.814], ["S", "2e", 0.0829, 0.25, 0.6611], ["S", "2e", 0.4507, 0.25, 0.3309], ["S", "2e", 0.7252, 0.25, 0.0074]], "relaxed_in": "r²SCAN", "starting_structure": "a calculated one from the Alexandria database"}, "values": {"band_gap_eV": 2.48, "gap_type": "indirect", "least_direct_gap_eV": 2.57, "band_gap_with_spin_orbit_eV": null}, "ground_state": {"method": "r²SCAN", "program": "dft", "energy_above_hull_meV_per_atom": 38, "band_gap_eV": 0.54, "band_gap_with_spin_orbit_eV": 0.38, "magnetic_order": "antiferromagnetic"}, "notes_on_the_results": {"notes": ["HSE06 with spin–orbit coupling isn't set up here for magnets. The change that the coupling makes in r²SCAN would leave a gap of 2.32 eV, but what it does to this partly filled shell there needn't hold in HSE06.", "The remaining notes are on the crystal's structure and ground state.", "The crystal's relaxation moved far from the starting structure."]}, "run_times": {"this_property": ["HSE06 single point with band energies, 2 runs (24 atoms, 15 k-points, bands at 8 k-points, spin-polarised): 27 to 48 min each on 16 vCPUs (Intel Xeon).", "PBEsol+U single point, 2 runs (24 atoms, 8 k-points, spin-polarised): 31 s to 4.6 min each on 4 vCPUs (Intel Xeon).", "PBEsol+U search for the lowest filling of the orbitals (24 atoms, 8 k-points, spin-polarised, light settings): 8.7 min on 4 vCPUs (Intel Xeon).", "Together these used 21 vCPU-hours."]}}